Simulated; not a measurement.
{"formula": "Rh2VSi", "space_group": "I4/mmm", "property": "altermagnetism and spin splitting", "method": {"name": "r²SCAN", "program": "dft", "known_error": "Its classing of a given order agreed with a second analysis for all 137 antiferromagnets in our tests, so it is as sure as the calculated order and structure."}, "notes": ["The remaining notes are on the crystal's structure and ground state.", "r²SCAN can give a metal moments that are too large, or that the real one lacks, and can choose the wrong order."], "values": {"is_altermagnet": false, "largest_spin_moment_within_a_sphere_μB": 1.14}, "structure": {"cell": {"a": 3.873, "c": 6.992}, "sites": [["Rh", "4d", 0, 0.5, 0.25], ["V", "2a", 0, 0, 0], ["Si", "2b", 0, 0, 0.5]], "relaxed_in": "r²SCAN", "starting_structure": "a calculated one from the Alexandria database"}, "ground_state": {"method": "r²SCAN", "program": "dft", "energy_above_hull_meV_per_atom": 32, "magnetic_order": "antiferromagnetic"}, "notes_on_the_results": {"notes": ["In the calculated order, spins are parallel out to 3.87 Å, and opposed in half of the V–V pairs at 4.44 Å and in none at 5.48 Å. The real crystal's pattern can be another.", "It isn't an altermagnet, since a translation takes one spin's atoms to the other's, which makes the two spins' bands the same at every k-point. None of the orders that were searched is one."]}}